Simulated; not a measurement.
{"formula": "Sr3Cu2Sc2O5S2", "space_group": "I4/mmm", "property": "electric field gradients and quadrupole couplings", "method": {"name": "r²SCAN", "program": "dft", "known_error": "In our tests on 74 crystals, 83 quadrupole couplings of various elements lay typically 10% from the measured ones, and within 25% four times in five, though small ones can be far off."}, "notes": ["The gradients are for atoms at rest. Vzz is the tensor's principal value of largest size. A coupling is the size of eQVzz/h, for the isotope's tabulated quadrupole moment Q (Stone, IAEA, INDC(NDS)-0833, 2021). A site's number counts its element's sites in the structure's order.", "The remaining notes are on the crystal's structure and ground state.", "r²SCAN puts Cu's and Ag's filled d levels too high, so such a compound's gap is typically 0.8 to 1.5 eV too narrow, and can close."], "structure": {"cell": {"a": 4.068, "c": 25.937}, "sites": [["Sr", "2a", 0, 0, 0], ["Sr", "4e", 0, 0, 0.1445], ["Cu", "4d", 0, 0.5, 0.25], ["Sc", "4e", 0, 0, 0.4237], ["O", "2b", 0, 0, 0.5], ["O", "8g", 0, 0.5, 0.0864], ["S", "4e", 0, 0, 0.3009]], "relaxed_in": "r²SCAN", "starting_structure": "a measured one from the Crystallography Open Database"}, "values": {"sites": {"Sr1": {"Vzz_1e21_V_per_m2": 1.0, "asymmetry": 0.0, "isotope": "87Sr", "quadrupole_coupling_size_MHz": 7.37, "highest_NQR_line_MHz": 1.23}, "Sr2": {"Vzz_1e21_V_per_m2": 0.7, "asymmetry": 0.0, "isotope": "87Sr", "quadrupole_coupling_size_MHz": 5.2, "highest_NQR_line_MHz": 0.866}, "Cu": {"Vzz_1e21_V_per_m2": 1.15, "asymmetry": 0.0, "Vzz_axis": "along c", "isotope": "63Cu", "quadrupole_coupling_size_MHz": 6.11, "highest_NQR_line_MHz": 3.05}, "Sc": {"Vzz_1e21_V_per_m2": 6.97, "asymmetry": 0.0, "isotope": "45Sc", "quadrupole_coupling_size_MHz": 37.1, "highest_NQR_line_MHz": 7.94}, "O1": {"Vzz_1e21_V_per_m2": -1.88, "asymmetry": 0.0, "isotope": "17O", "quadrupole_coupling_size_MHz": 1.16, "highest_NQR_line_MHz": 0.349}, "O2": {"Vzz_1e21_V_per_m2": 2.34, "asymmetry": 0.44, "isotope": "17O", "quadrupole_coupling_size_MHz": 1.45, "highest_NQR_line_MHz": 0.419}, "S": {"Vzz_1e21_V_per_m2": -0.61, "asymmetry": 0.0, "isotope": "33S", "quadrupole_coupling_size_MHz": 1.03, "highest_NQR_line_MHz": 0.514}}}, "ground_state": {"method": "r²SCAN", "program": "dft", "energy_above_hull_meV_per_atom": 46, "magnetic_order": "none"}, "notes_on_the_results": {"notes": ["By Löwdin's projections, Cu's d orbitals hold 9.83 electrons, and dxy + dx²−y² − (dxz + dyz)/2 − dz² is +0.01, with z along the axis of Vzz. These counts move charge from anions to cations, so they compare only between sites with like neighbours, and to about 0.03 electron. A positive imbalance makes Vzz more positive, but uneven p orbitals, which aren't counted, often outweigh it."]}, "run_times": {"this_property": ["r²SCAN single point with electric field gradients (14 atoms, 243 k-points): 16 s on 4 vCPUs (Intel Xeon).", "r²SCAN single point (14 atoms, 243 k-points): 19 s on 4 vCPUs (Intel Xeon).", "Together these used 2.3 vCPU-minutes."]}}